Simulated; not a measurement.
{"formula": "K3Cu3Nb2Se8", "space_group": "C2/c", "property": "effective masses", "method": {"name": "r²SCAN+rVV10 without spin–orbit coupling or phonons, as the bare bands' conductivity masses, averaged over each edge's carriers at 300 K", "program": "The DFT code and BoltzTraP2 26.3.1"}, "notes": ["A carrier's mass is the harmonic mean over directions.", "The distance to the next band is the least at one k-point, among the states within 0.1 eV of the edge.", "Coordinates of k are in the reciprocal axes of the conventional cell.", "The remaining notes are on the crystal's structure and ground state.", "r²SCAN+rVV10 puts Cu's and Ag's filled d levels too high, so such a compound's gap is typically 0.6 to 1.1 eV too narrow, and can close."], "caution": "Some of these results are doubtful; see the notes after them.", "structure": {"cell": {"a": 24.044, "b": 5.671, "c": 14.856, "beta": 122.11}, "sites": [["K", "4a", 0, 0, 0], ["K", "8f", 0.1861, 0.4775, 0.0885], ["Cu", "4e", 0, 0.7375, 0.25], ["Cu", "8f", 0.1236, 0.2316, 0.28], ["Nb", "8f", 0.1267, 0.2689, 0.7807], ["Se", "8f", 0.0338, 0.4886, 0.154], ["Se", "8f", 0.093, 0.0251, 0.8786], ["Se", "8f", 0.1595, 0.0152, 0.686], ["Se", "8f", 0.2163, 0.479, 0.3973]], "relaxed_in": "r²SCAN+rVV10", "starting_structure": "a calculated one from the Materials Project"}, "values": {"electron_mass_mₑ": 4.2, "electron_masses_by_direction_mₑ": {"along b": 2.0, "at 20° from [101]": 6.2, "at 11° from [10−1]": 20}, "electron_density_of_states_mass_mₑ": 5.9, "effective_density_of_conduction_states_at_300_K_per_cm3": 3.6e+20, "conduction_bottom_at": "near k = (0.44, 0, −0.56)", "distance_to_the_next_conduction_band_eV": 0.0, "hole_mass_mₑ": 2.4, "hole_masses_by_direction_mₑ": {"along b": 0.92, "at 3° from the normal to the ab plane": 12, "at 3° from a": 18}, "hole_density_of_states_mass_mₑ": 4.7, "effective_density_of_valence_states_at_300_K_per_cm3": 2.5e+20, "valence_top_at": "zone-boundary point k = (0.5, 0.5, 0)", "distance_to_the_next_valence_band_eV": 0.0}, "ground_state": {"method": "r²SCAN+rVV10", "program": "dft", "energy_above_hull_meV_per_atom": 0, "magnetic_order": "none"}, "notes_on_the_results": {"on_the_method": {"known_error": "We have no test on bands as narrow as its electrons', whose masses depend strongly on the functional, and whose real carriers often hop as small polarons, while in our tests the holes' masses of nine semiconductors were 13% off HSE06's."}}, "run_times": {"this_property": ["r²SCAN+rVV10 single point with band energies, 6 runs (32 atoms, 16 k-points): from 8 s (bands at 1 k-point) to 4.7 min (bands at 197 k-points) on 16 vCPUs, summing to 12 min.", "BoltzTraP2, band interpolation and Boltzmann transport (32 atoms, 17 bands, 445 irreducible k-points): 5 s on 4 vCPUs (Intel Xeon).", "Together these used 3.1 vCPU-hours."]}}